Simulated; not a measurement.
{"formula": "ScMnGe2", "space_group": "Immm", "property": "magnetic ground state among collinear orders", "method": {"name": "r²SCAN", "program": "dft", "known_error": "On metals of V to Ni other than oxides and halides in our tests, it told rightly whether a magnet has a net moment or is an antiferromagnet in 82 of 96, made strong magnets' net moments 14% too large on average, and gave moments to 13 of 22 that have no magnetic order. Its competing phases and elements may have used any of our builds. Put on one zero, their energies agreed within 0.13 meV per atom in nine of ten, but about one magnetic run in fifty ended in another state."}, "notes": ["The moments are spins alone, and a site's is that within a sphere whose radius is about 0.4 of its atom's shortest bond.", "A label such as Sc1 counts that element's sites, in the structure's order.", "Moments that are too large can reverse the polarisation's sign, as they do in iron.", "In our tests r²SCAN made most magnetic metals' net moments too large, a few by over half. A weak moment can be several times too large, and even a large one may not be real."], "caution": "Some of these results are doubtful; see the notes after them.", "structure": {"cell": {"a": 5.562, "b": 7.905, "c": 18.508}, "sites": [["Sc", "4i", 0, 0, 0.1385], ["Sc", "8l", 0, 0.2513, 0.4063], ["Mn", "4g", 0, 0.2542, 0], ["Mn", "8k", 0.25, 0.25, 0.25], ["Ge", "4e", 0.2714, 0, 0], ["Ge", "4f", 0.2822, 0.5, 0], ["Ge", "4i", 0, 0, 0.2962], ["Ge", "4j", 0.5, 0, 0.1975], ["Ge", "8l", 0, 0.3439, 0.137]], "relaxed_in": "r²SCAN", "starting_structure": "a calculated one from the Alexandria database"}, "values": {"magnetic_order": "ferromagnetic", "kind_of_order_is_decided_in_this_method": true, "net_moment_μB_per_formula_unit": 3.2, "magnetisation_T": 0.55, "site_moments_μB": {"Sc1": -0.04, "Sc2": -0.04, "Mn1": 3.37, "Mn2": 3.41, "Ge1": -0.03, "Ge2": -0.06, "Ge3": -0.11, "Ge4": -0.13, "Ge5": -0.07}, "spin_polarisation_at_fermi_level_percent": -4, "list_of_orders": [{"order": "parallel spins", "energy_meV_per_magnetic_atom": 0}, {"order": "spins opposed in none of the Mn2–Mn2 pairs at 2.78 Å, none of the Mn1–Mn1 pairs at 3.89 Å, none of the Mn2–Mn2 pairs at 3.95 Å and half of the Mn1–Mn2 pairs at 4.83 Å", "energy_meV_per_magnetic_atom": 17.6}, {"order": "spins opposed in none of the Mn2–Mn2 pairs at 2.78 Å, none of the Mn1–Mn1 pairs at 3.89 Å, none of the Mn2–Mn2 pairs at 3.95 Å and all of the Mn1–Mn2 pairs at 4.83 Å", "energy_meV_per_magnetic_atom": 32}, {"order": "spins opposed in all of the Mn2–Mn2 pairs at 2.78 Å, none of the Mn1–Mn1 pairs at 3.89 Å, none of the Mn2–Mn2 pairs at 3.95 Å and half of the Mn1–Mn2 pairs at 4.83 Å", "energy_meV_per_magnetic_atom": 77}]}, "ground_state": {"method": "r²SCAN", "program": "dft", "energy_above_hull_meV_per_atom": 7}, "notes_on_the_results": {"notes": ["By their coarse meshes of k-points, the list's energies can be several meV off.", "The polarisation is averaged over about 0.1 eV, and is negative since it favours the minority spin.", "The crystal lies 7 meV per atom above another structure of this formula, one from the Materials Project in space group Pbam.", "This is the lowest state found from 13 collinear starts. The list's distances and energies, per Mn, are from rougher runs with fewer k-points, on the structure relaxed from parallel spins. With the two compared states relaxed and with the full k-points, the best other state lies 16.4 meV per Mn higher. The list leaves out further states, from +52 up."]}}